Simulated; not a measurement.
{"formula": "Mo4P3", "space_group": "Pnma", "property": "relaxed structure and formation energy", "method": {"name": "r²SCAN", "program": "dft", "known_error": "On compounds other than oxides and halides in our tests, it missed measured formation enthalpies by 0.06 eV per atom and volumes by 1.6% on average. Its competing phases and elements may have used any of our builds. Put on one zero, their energies agreed within 0.13 meV per atom in nine of ten, but about one magnetic run in fifty ended in another state."}, "notes": ["A learned potential took the relaxation's first steps, and DFT finished it. No distortion of lower symmetry was looked for, except any that an order of spins or orbitals brings, so the crystal may be unstable against one.", "The hull is built from a list of measured and predicted phases of these elements, in the same method. Most of those were relaxed by a learned potential and then loosely by DFT, which in a few left the potential's cell as it was.", "In our tests the cohesive energies of 22 transition metals missed by 0.4 eV per atom on average, and a compound carries its elements' errors in proportion.", "The states at the Fermi level are averaged over about 0.1 eV.", "A label such as Mo1 counts that element's sites, in the structure's order.", "The formation energy is relative to bcc Mo and black P (measured enthalpies usually start from red P or else from white P, which lies higher).", "Our list of phases has no other structure of this formula, so none was compared."], "values": {"formation_energy_eV_per_atom": -0.586, "energy_above_hull_meV_per_atom": 23, "cohesive_energy_eV_per_atom": 5.25, "band_gap_eV": 0.0, "states_at_fermi_level_per_eV_per_atom": 0.51, "unenhanced_sommerfeld_coefficient_mJ_per_K2_per_mol_of_atoms": 1.2, "density_g_per_cm3": 7.88, "volume_Å3_per_atom": 14.36, "magnetic_order": "none", "dimensions_of_bonding": 3, "is_polar": false, "nearest_neighbours_Å": {"Mo–P": 2.38}, "neighbours": {"Mo1 and Mo8": "6 P at 2.41 to 2.67 Å and 8 Mo at 3.12 to 3.24 Å [MoP₆ octahedron, uneven bonds, angles 73 to 103°]", "Mo2": "5 P (1 at 2.42, 2 at 2.51 and 2 at 2.54 Å) and 9 Mo at 2.80 to 3.18 Å", "Mo3": "5 P at 2.38 to 2.71 Å and 8 Mo at 2.85 to 3.17 Å", "Mo4 and Mo6": "5 P at 2.38 to 2.55 Å and 9 Mo at 2.85 to 3.20 Å", "Mo5": "5 P (1 at 2.39, 2 at 2.43 and 2 at 2.44 Å) and 8 Mo at 2.85 to 3.17 Å", "Mo7": "5 P (4 at 2.38 to 2.59 and 1 at 2.97 Å) and 9 Mo at 2.80 to 3.19 Å", "P1": "7 Mo at 2.42 to 2.64 Å", "P2, P3 and P5": "7 Mo at 2.38 to 2.71 Å", "P4": "8 Mo at 2.38 to 2.97 Å", "P6": "6 Mo at 2.39 to 2.44 Å"}, "lowest_mixture_of_other_formulas": [{"formula": "MoP", "space_group": "P-6m2", "share_of_atoms": 0.714, "formation_energy_eV_per_atom": -0.709, "structure_is_from": "the Materials Project"}, {"formula": "Mo3P", "space_group": "I-42m", "share_of_atoms": 0.286, "formation_energy_eV_per_atom": -0.357, "structure_is_from": "the Materials Project"}], "energy_above_that_mixture_meV_per_atom": 23}, "measured": ["Measured at an unlisted temperature: a = 12.432 Å, b = 3.158 Å and c = 20.447 Å (Acta Crystallographica C 45, 540, 1989; COD 2020270). The relaxed volume is 0.2% larger. In the measured cell, the relaxed fractional coordinates put every atom within 0.04 Å of its measured place.", "Measured: band gap 0 eV (a metal, no gap).", "Measured: volume 14.33 Å³/atom (diffraction)."], "structure": {"cell": {"a": 12.444, "b": 3.169, "c": 20.389}, "sites": [["Mo", "4c", 0.0086, 0.25, 0.1721], ["Mo", "4c", 0.0951, 0.25, 0.5338], ["Mo", "4c", 0.1198, 0.25, 0.3107], ["Mo", "4c", 0.1961, 0.25, 0.7728], ["Mo", "4c", 0.2981, 0.25, 0.6134], ["Mo", "4c", 0.2976, 0.25, 0.9152], ["Mo", "4c", 0.3841, 0.25, 0.1464], ["Mo", "4c", 0.401, 0.25, 0.4725], ["P", "4c", 0.0175, 0.25, 0.7253], ["P", "4c", 0.0415, 0.25, 0.4196], ["P", "4c", 0.1988, 0.25, 0.2046], ["P", "4c", 0.2462, 0.25, 0.0275], ["P", "4c", 0.32, 0.25, 0.3628], ["P", "4c", 0.4824, 0.25, 0.581]], "relaxed_in": "r²SCAN", "before_relaxation": {"source": "a measured one from the Crystallography Open Database", "space_group": "Pnma", "cell": {"a": 12.432, "b": 3.158, "c": 20.447}, "sites": [["Mo", "4c", 0.0088, 0.25, 0.1727], ["Mo", "4c", 0.0951, 0.25, 0.5334], ["Mo", "4c", 0.1208, 0.25, 0.311], ["Mo", "4c", 0.1944, 0.25, 0.7732], ["Mo", "4c", 0.2981, 0.25, 0.6135], ["Mo", "4c", 0.2976, 0.25, 0.916], ["Mo", "4c", 0.3842, 0.25, 0.1481], ["Mo", "4c", 0.4001, 0.25, 0.4727], ["P", "4c", 0.0156, 0.25, 0.7255], ["P", "4c", 0.0409, 0.25, 0.4193], ["P", "4c", 0.1995, 0.25, 0.2051], ["P", "4c", 0.2458, 0.25, 0.0278], ["P", "4c", 0.3206, 0.25, 0.3631], ["P", "4c", 0.4823, 0.25, 0.5813]]}}, "notes_on_the_results": {"notes": ["Through its 5 to 6 P, each Mo shares faces with 0 to 2 Mo, edges with 4 to 11 Mo, and corners with 10 to 16 Mo (Mo–P–Mo 76 to 159°).", "The relaxed crystal is itself among the listed phases, one from the Materials Project, and the Materials Project or the COD lists a sample in its space group.", "No lower state came from starting with parallel or opposed spins."]}, "run_times": {"relaxation_and_ground_state": ["The learned potential PET-MAD, first guess at the structure, which DFT may not use (56 atoms): 15 s on 4 vCPUs (AMD EPYC).", "r²SCAN single point, 16 runs: from 22 s (56 atoms, 72 k-points, light settings) to 2.4 min (112 atoms, 36 k-points, spin-polarised, light settings) on 16 vCPUs (AMD EPYC), summing to 13 min.", "r²SCAN relaxation (56 atoms, 48 k-points, 6 steps): 53 s on 16 vCPUs (AMD EPYC).", "r²SCAN single point with band energies (56 atoms, 72 k-points, bands at 70 k-points): 65 s on 16 vCPUs (AMD EPYC).", "Together these used 4.0 vCPU-hours."]}}